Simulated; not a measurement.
{"property": "capture of carriers at a defect's level", "host": "α-quartz SiO₂", "formula": "SiO2", "space_group": "P3_221", "defect": "an interstitial H next to an interstitial O", "symbol": "H_i–O_i", "level": "(0/-1)", "method": "Every value is calculated by DFT, and not measured, in our plane-wave PAW DFT code. Each is under its method's name: the screened hybrid HSE06; DD-r²SCAN, which is r²SCAN with a share of 1/ε∞ = 0.417 of unscreened exact exchange; the middle-range hybrid HISS; or plain r²SCAN, whose gap is too narrow. The cell has 144 sites, on r²SCAN's lattice, with one mean-value k-point and smooth cutoffs centred on 510 eV (HSE06 and HISS) and 540 eV (DD-r²SCAN and r²SCAN). Each charge's start came from a search of many sites, shapes and spins in r²SCAN and HSE06, on an earlier build. HSE06 relaxed those starts. To find two states that a downhill path joins, one charge's structure is then given the other charge and relaxed. Each method relaxed both states at those spins, and followed each along the line through the minima, with closed shells kept unpolarised. Lower electronic states were searched for at both minima's structures, and not at the other points. The points take a looser SCF tolerance than the default, which moved a test's energy by under 0.2 meV. Where the carrier leaves its orbital on the defect, the difference of the two curves is extended as a straight line. Levels have Kumagai and Oba's correction (Phys. Rev. B 89, 195205), and count from that method's own band edges. The ions beyond the cell are added, as a second vibration that a point charge displaces, to the relaxation energies, Huang–Rhys factors, light, barriers and cross-sections. Cross-sections follow Alkauskas, Yan and Van de Walle (Phys. Rev. B 90, 075202), on each method's anharmonic curves. All take HSE06's electron–phonon coupling with the bands within 26 meV of the edge, uncorrected for the cell's charge, and a point charge's Sommerfeld factor at HSE06's harmonic mean mass. That analysis is by our own code. There is no spin–orbit coupling, dispersion term, vibrational entropy or narrowing of the gap by vibrations.", "lab_check": {"result": "This kind missed most of the marks that were set before it was compared with measurements. Only its levels passed. The figures are HSE06's, mostly for Si, Ge and GaN, and no gate oxide or silicon nitride was checked.", "levels": "Passed in HSE06 and DD-r²SCAN, and missed in the other two. 55 of 57 were found, and missed by 0.13 eV on average (10% of the gap), and by up to 0.67. DD-r²SCAN's missed by 0.13, HISS's by 0.18 and r²SCAN's by 0.28. Differences within a host missed by 0.14 eV, which is 90% of their mean size, though those over 0.2 eV had the right sign in 93% of pairs. The only three in oxides (Ga₂O₃ and ZnO) were all about 0.4 eV too shallow (34 to 71% of their depth). HSE06's gaps of GaN and AlN are 8% too narrow, and the other hybrids' 5 to 16% too wide. Oxides' gaps may be further off.", "relaxation_energies": "Missed. 20 were too large by 0.17 eV on average (53% of the measured mean), as an offset and not a factor, and the other hybrids' were larger still. In GaN about 0.07 eV of that comes from how the measured ones are defined. Changes within a host were good to 28%, and those over 0.1 eV had the right sign in 96% of pairs. Ten phonon energies were 37% too low, largely as they leave out the ions beyond the cell.", "light": "Missed. All 16 energies were too low, by 0.45 eV on average (17%; DD-r²SCAN's missed by 12% and HISS's by 11%) and by up to 1.3 in ZnO, though changes over 0.2 eV within a host all had the right sign. Ten widths in GaN were within 11% on average, but their order was unreliable.", "cross_sections": "Missed badly. 30 of 44 got a value. The 16 that release under three times their relaxation energy were off by a median factor of 10, and by up to 10⁵. The other 14 were off by a median factor of about 6,000, and by up to 10¹⁰ or more, nearly all too low, as were all 7 at attractive centres.", "barriers": "Missed. The cross-sections' own had a value for only 11, which missed by 0.02 eV on average, or as much as their size. Of the 16 classical barriers on the curves, 8 were under 0.1 eV, and the rest were 0.12 to 2.3 eV. So a high barrier or a small cross-section here doesn't show that the real capture is slow."}, "known_error": "A random sample, of 69 levels of 25 defects, was repeated in HSE06 in a cell about twice as large, at one k-point. In gaps over 2 eV the levels moved by 0.3% of the gap on average, the relaxation energies by 1.5% of their mean and the barriers by 5% of theirs. In narrower gaps those were 1.3%, 7% and 27%, the last mostly in a few cases. Cross-sections typically moved under twofold, but at worst by over 10⁵ (in Ge). By the later, fuller set of those repeats, about one in nine distances between the minima, and one in seven Huang–Rhys factors, moved by 10% or more. Searching 26 crossings in all coordinates changed their barriers by about 20% of their mean, and lowered 5 by over 0.1 eV. In a small cell, VASP's HSE06 repeated 172 sums of the two relaxation energies to 0.3% of their mean in the wider gaps, and to 0.5% in the narrower. In one more it ended in another electronic state, and was 55% higher. A barrier that rests on an extended curve is rough. Searching 61 defects again, with three times the random moves, found a lower state at 7 of their 183 stable charges (4%).", "definitions": "Q is the mass-weighted distance along the straight line from the higher charge's minimum (x = 0) to the lower's (x = 1). A charge's relaxation energy is its energy at the other's structure above its own minimum. Its phonon energy is from the cell's curvature along Q about that minimum, and its Huang–Rhys factor counts the phonons in its relaxation. A barrier on the curves is the least classical energy at which the two states meet, with the carrier at its band's edge. Tunnelling or a crossing off the line can make a real activation energy far lower, and a repulsive centre's field adds to it. Marcus's is (released − λ)²/4λ, for the mean relaxation energy λ, where the two are within twofold. A capture is inverted if it releases more than the final charge's relaxation energy. Light's energies are vertical ones, between the level and that band's edge. They're given where they lie in the gap and both charges keep the carrier on the defect, and don't show that it glows. A width is at half height, for a Gaussian. It takes one vibration along the line for all those in the cell, and so is narrower than they would give wherever soft and stiff ones both take part. A cross-section is for direct capture by many phonons alone, into one final structure, and is the coefficient over √(3kT/m), with the density-of-states mass. It leaves out capture through excited or hydrogen-like states, other vibrations, Auger capture and light, so a real one can be far larger. The carrier is taken to be in its band, though many oxides trap holes by themselves. A host's atom between the sites, with an empty site beside it, has sometimes just swung aside by about 1 Å, with its bonds whole. A small v is a vacancy.", "notes_with_values_in_HSE06_unless_they_name_another_method": ["Some of these results are doubtful; see the notes after them."], "band_gap_eV": {"HSE06": 7.82, "DD-r²SCAN": 10.58, "HISS": 8.97, "r²SCAN": 6.61}, "level_above_valence_band_eV": {"HSE06": 2.56, "DD-r²SCAN": 4.59, "HISS": 3.41, "r²SCAN": 1.81}, "distance_between_the_minima_u½Å": {"HSE06": 6.72, "DD-r²SCAN": 13.13, "HISS": 12.81, "r²SCAN": 6.56}, "longest_move_of_an_atom_Å": {"HSE06": 0.79, "DD-r²SCAN": 2.4, "HISS": 2.24, "r²SCAN": 0.77}, "part_of_each_relaxation_energy_from_ions_beyond_the_cell_eV": 0.33, "states": [{"charge": 0, "net_spin_μB": 1, "structure_in_HSE06": "One O lies between the sites, with 1 H at 0.98 Å, 1 Si at 1.75 Å and 1 O at 2.00 Å. One H lies between the sites, with 1 O at 0.98 Å. Those two atoms are 0.98 Å apart.", "relaxation_energy_eV": {"HSE06": 1.61, "DD-r²SCAN": 2.49, "HISS": 2.26, "r²SCAN": 1.21}, "phonon_energy_meV": {"HSE06": 37, "DD-r²SCAN": 34, "HISS": 33, "r²SCAN": 37}, "Huang_Rhys_factor": {"HSE06": 37.0, "DD-r²SCAN": 65.0, "HISS": 61.0, "r²SCAN": 27.0}}, {"charge": -1, "net_spin_μB": 0, "structure_in_HSE06": "One O lies between the sites, with 1 H at 0.95 Å and 1 Si at 1.67 Å. One H lies between the sites, with 1 O at 0.95 Å. One O lies between the sites, with 2 Si at 1.57 to 1.72 Å. A 2-fold site of O is empty, 1.08 Å from the O, 2.02 Å from the H and 1.25 Å from the O.", "relaxation_energy_eV": {"HSE06": 2.44, "DD-r²SCAN": 3.14, "HISS": 3.1, "r²SCAN": 2.16}, "phonon_energy_meV": {"HSE06": 40, "DD-r²SCAN": 43, "HISS": 42, "r²SCAN": 40}, "Huang_Rhys_factor": {"HSE06": 55.0, "DD-r²SCAN": 68.0, "HISS": 68.0, "r²SCAN": 48.0}}], "electron_capture": {"reaction": "H_i–O_i(0) + e⁻ → H_i–O_i(-1)", "centre": "neutral", "energy_released_eV": {"HSE06": 5.26, "DD-r²SCAN": 5.99, "HISS": 5.56, "r²SCAN": 4.8}, "barrier_on_the_curves_eV": {"HSE06": "over 2.5", "DD-r²SCAN": "not found, as the level stops moving", "HISS": "not found, as the level stops moving", "r²SCAN": "over 2.5"}, "Marcus's_barrier_eV": {"HSE06": 1.29, "DD-r²SCAN": 0.9, "HISS": 0.77, "r²SCAN": 1.44}, "emitted_light_eV": {"HSE06": 2.82, "DD-r²SCAN": 2.85, "HISS": 2.46, "r²SCAN": 2.64}, "its_width_at_0_K_eV": {"HSE06": 0.52, "r²SCAN": 0.51}, "absorbed_light_that_frees_the_carrier_eV": {"HSE06": 6.87, "DD-r²SCAN": 8.48, "HISS": 7.82, "r²SCAN": 6.01}, "direct_multiphonon_cross_section_at_300_K_cm²": {"HSE06": "under 1e-24", "r²SCAN": "under 1e-24"}, "in_HSE06": {"coupling_eV_per_u½Å": 0.037, "coupling_taken_at": "H_i–O_i(-1)", "Sommerfeld_factor_at_300_K": 1.0}}, "hole_capture": {"reaction": "H_i–O_i(-1) + h⁺ → H_i–O_i(0)", "centre": "attractive", "energy_released_eV": {"HSE06": 2.56, "DD-r²SCAN": 4.59, "HISS": 3.41, "r²SCAN": 1.81}, "barrier_on_the_curves_eV": {"HSE06": "not found, as the level stops moving", "DD-r²SCAN": "not found, as the level stops moving", "HISS": "not found, as the level stops moving", "r²SCAN": "not found, as the level stops moving"}, "Marcus's_barrier_eV": {"HSE06": 0.04, "DD-r²SCAN": 0.28, "HISS": 0.05, "r²SCAN": 0.0}, "emitted_light_eV": {"HSE06": 0.96, "DD-r²SCAN": 2.1, "HISS": 1.15, "r²SCAN": 0.59}, "absorbed_light_that_frees_the_carrier_eV": {"HSE06": 5.0, "DD-r²SCAN": 7.73, "HISS": 6.51, "r²SCAN": 3.96}, "no_cross_section": "The curves give none."}, "agreement_between_methods": {"the_level_lies": {"in the gap's lower half": "HSE06, DD-r²SCAN, HISS and r²SCAN"}, "the_electron's_capture_is": {"inverted": "HSE06, DD-r²SCAN, HISS and r²SCAN"}, "the_hole's_capture_is": {"inverted": "HSE06, DD-r²SCAN, HISS and r²SCAN"}, "range_of_λ_among_the_hybrids_as_percent_of_its_mean": 32}, "atoms_in_HSE06": {"orbital_that_takes_the_carrier": "By Löwdin's projections at x = 0.43 and one k-point, which can make like atoms differ, it has 46% on O1 (mostly p), 40% on O3 (mostly p) and 5% on O4 (mostly p), and 0% on the half of the atoms that is furthest from the defect.", "bonds_and_near_distances_that_change_most_Å_from_0_to_-1": ["O1–O3 2.00 → 2.30", "O4–Si1 1.649 → 1.742", "Si1–O1 1.751 → 1.674", "Si2–O3 1.631 → 1.574", "Si1–O3 1.776 → 1.719", "Si1–O5 1.629 → 1.670", "Si3–O5 1.608 → 1.570"], "columns": "atom | place at x = 0, in Å from the defect's middle | move to x = 1, in Å | moments at x = 0 and 1, in μB | Bader charges likewise", "nearest_atoms": ["O1 | -0.28 -0.22 0.34 | 0.50 -0.29 -0.36 | 0.53 0.00 | -1.02 -1.42", "H1 | 0.28 0.22 -0.34 | -0.35 0.07 -0.10 | 0.01 0.00 | 0.64 0.58", "Si1 | -1.16 -1.65 -0.15 | 0.19 -0.04 0.15 | 0.01 0.00 | 3.36 3.35", "O2 | 1.40 1.34 -1.12 | 0.09 0.20 -0.22 | 0.00 0.00 | -1.67 -1.68", "O3 | 0.46 -2.08 0.43 | -0.32 -0.53 0.49 | 0.38 0.00 | -1.35 -1.66", "O4 | -2.21 -0.64 -0.93 | 0.16 0.12 0.20 | 0.02 0.00 | -1.67 -1.67", "O5 | -2.05 -2.16 1.11 | -0.11 0.05 -0.02 | 0.00 0.00 | -1.67 -1.67", "Si2 | 1.45 -2.16 1.72 | -0.09 -0.09 0.13 | 0.02 0.00 | 3.34 3.33", "Si3 | -3.52 -1.93 1.71 | -0.07 0.05 -0.03 | 0.00 0.00 | 3.35 3.35", "O6 | 1.02 -3.48 2.52 | 0.31 0.02 0.42 | 0.01 0.00 | -1.67 -1.67"]}, "curves_in_HSE06": {"columns": "x | Q in u½Å | the cell's energy in eV above its own minimum, of H_i–O_i(0) | of H_i–O_i(-1). Brackets mark a point that the curve leaves out, as one charge's electrons are changing their state there or before it, and a dash one that wasn't obtained.", "points": ["-0.59 | -4.00 | 2.538 | 5.465", "-0.42 | -2.82 | 1.369 | 4.118", "-0.27 | -1.81 | 0.591 | 3.178", "-0.14 | -0.94 | 0.162 | 2.560", "0.00 | 0.00 | 0.000 | 2.107", "0.14 | 0.96 | 0.154 | 1.837", "0.29 | 1.92 | 0.534 | 1.666", "0.43 | 2.88 | 0.958 | 1.449", "0.57 | 3.84 | 1.239 | 1.085", "0.71 | 4.80 | 1.302 | 0.603", "0.86 | 5.76 | 1.242 | 0.175", "1.00 | 6.72 | 1.275 | 0.000", "1.13 | 7.60 | 1.546 | 0.167", "1.25 | 8.39 | 2.031 | 0.597", "1.38 | 9.28 | 2.859 | 1.383", "1.53 | 10.28 | (4.082) | 2.571"]}, "host_crystal": {"primitive_cell_Å": ["4.9192 0.0000 0.0000", "-2.4596 4.2602 0.0000", "0.0000 0.0000 5.4160"], "supercell_matrix": [[-2, 1, 0], [-2, -3, 0], [2, 1, 2]], "nearest_image_Å": 13, "means_over_directions_in_r²SCAN": {"optical_permittivity": 2.4, "static_permittivity": 4.5, "mean_longitudinal_optical_phonon_meV": 124}, "masses_of_one_band_and_valley_in_HSE06": {"electron": {"density_of_states": 0.49, "harmonic_mean": 0.49}, "hole": {"density_of_states": 4.2, "harmonic_mean": 3.0}}}, "notes_on_the_results": {"notes_with_values_in_HSE06_unless_they_name_another_method": ["This H_i–O_i(0) lies 0.21 eV above the lowest that was found at that charge, and so is metastable. The level between the two charges' lowest states is at 2.78 eV from the valence band's edge.", "In HSE06, DD-r²SCAN, HISS and r²SCAN the level stops moving along the line before it reaches the valence band. An excited state, which an extended curve may follow, or other motions could still take it there, so this doesn't show that holes are captured slowly.", "In HSE06 an atom moves by over 0.6 Å, so one straight vibration describes the change only roughly.", "In DD-r²SCAN and HISS an atom ended over 0.25 Å from its start, so the values are for another structure than HSE06's.", "In DD-r²SCAN and HISS the level stops moving along the line before it reaches the conduction band. An excited state, which an extended curve may follow, or other motions could still take it there, so this doesn't show that electrons are captured slowly.", "In DD-r²SCAN and HISS the carrier moves to other atoms on the way to the valence band, and the curves follow it. Its first orbital might still reach the band.", "In DD-r²SCAN, HISS and r²SCAN a curve has a hump between the minima, so the straight line is a poor path, and its barriers, phonon energies and cross-sections may be far off.", "A level that involves a strongly relaxed state can depend on the cell. "]}, "run_times": ["HSE06 relaxation and search for lower electronic states in our DFT code, 4 runs (146 atoms): 19 to 45 s each on one H100.", "HSE06 in our DFT code: both charges' relaxations, the points of both curves, and the searches for lower electronic states (146 atoms): 142 s on one H100.", "HSE06 relaxation of the perfect supercell, and band edges in the primitive cell, in our DFT code (144 atoms): 15 s on one H200.", "HSE06 electron–phonon couplings with the band edges in our DFT code (146 atoms): 118 s on one H100.", "DD-r²SCAN in our DFT code: both charges' relaxations, the points of both curves, and the searches for lower electronic states (146 atoms): 291 s on one H100.", "DD-r²SCAN relaxation of the perfect supercell, and band edges in the primitive cell, in our DFT code (144 atoms): 14 s on one H200.", "HISS in our DFT code: both charges' relaxations, the points of both curves, and the searches for lower electronic states (146 atoms): 493 s on one H100.", "HISS relaxation of the perfect supercell, and band edges in the primitive cell, in our DFT code (144 atoms): 24 s on one H200.", "r²SCAN in our DFT code: both charges' relaxations, the points of both curves, and the searches for lower electronic states (146 atoms): 330 s on 32 vCPUs (AMD EPYC).", "r²SCAN relaxation of the perfect supercell, and band edges in the primitive cell, in our DFT code (144 atoms): 10 s on 32 vCPUs (AMD EPYC)."]}